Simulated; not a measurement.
{"formula": "V5IrPt4", "space_group": "P4/mmm", "property": "magnetic moments under pressure", "method": {"name": "r²SCAN, from cells of slightly less and more volume with the shape and atoms relaxed, at 0 K", "program": "dft", "known_error": "In our tests of r²SCAN on three strongly magnetic metals, the net moment's fall with pressure was within 12% of the measured one in two of them, but three times too small in YFe₂, and in 29 crystals whose d ln m/d ln V was 1 or more, another meta-GGA found no magnetic order in half, and typically differed by a factor of two in the rest."}, "notes": ["The values leave out spin–orbit coupling.", "The remaining notes are on the crystal's structure and ground state.", "r²SCAN can give a metal moments that are too large, or that the real one lacks, and can choose the wrong order."], "values": {"log_moment_slope_with_log_volume": 5.51, "hydrostatic_bulk_modulus_GPa": 226}, "structure": {"cell": {"a": 2.712, "c": 19.181}, "sites": [["V", "1a", 0, 0, 0], ["V", "2g", 0, 0, 0.2019], ["V", "2g", 0, 0, 0.4047], ["Ir", "1d", 0.5, 0.5, 0.5], ["Pt", "2h", 0.5, 0.5, 0.1012], ["Pt", "2h", 0.5, 0.5, 0.302]], "relaxed_in": "r²SCAN", "starting_structure": "a calculated one from the Alexandria database"}, "ground_state": {"method": "r²SCAN", "program": "dft", "energy_above_hull_meV_per_atom": 41, "magnetic_order": "antiferromagnetic"}, "notes_on_the_results": {"notes": ["With 2% less and more volume (steps of 0.02 in ln V), and the shape and atoms relaxed, in the same magnetic order, the pressure changes by +4.75 and −4.30 GPa, which is a bulk modulus of 226 GPa. Each 1% of volume changes a by 0.37% and c by 0.27%.", "The integral of the spin density's size, which is 0.54 μB per atom, changes by −11.51% when squeezed and by +10.53% when stretched, so d ln m/d ln V is 5.51."]}, "run_times": {"this_property": ["r²SCAN relaxation in a fixed cell, 5 runs (20 atoms, 324 k-points, spin-polarised): from 56 s (2 steps) to 86 s (3 steps) on 16 vCPUs (AMD EPYC), summing to 6.0 min."]}}